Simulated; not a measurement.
{"guest": "Mo", "face": "ScSi(010)", "about": "Mo in place of Si, from the face inwards. That bears on whether it gathers at the face of a growing film of ScSi, or is buried in it. The face was cut from the crystal with a = 3.98, b = 9.87, c = 3.66 Å, with Sc outermost.", "method": "Plane-wave PAW DFT in VASP 6.6.1, with its usual datasets at 450 eV. rev-vdW-DF2 made the structures, from the proposals of the learned potential PET-MAD. RPBE, BEEF-vdW and r²SCAN+rVV10 are single points on those, with all lengths scaled to each one's own lattice. The face is an ideal one, in a small cell with no other defect, and energies are electronic unless they say otherwise. The slab is Sc24Si24, 12.5 Å thick with its lowest 16 atoms held, in a cell of 0.58 nm² by 26.1 Å. Its k-mesh is 3×3 for structures and 4×4 shifted for energies, which are extrapolated from a Gaussian smearing of 0.2 eV, and have a dipole correction. The slab's runs have no spin, and each state was tested for a magnet from one start in rev-vdW-DF2. Against rev-vdW-DF2's, lengths are +1.2% in RPBE, +0.1% in BEEF-vdW, +0.2% in r²SCAN+rVV10. The guest is counted from solid Mo, and the atom that it replaces from solid Si, which needn't be in equilibrium with this compound.", "search": "One Si atom was replaced in each of 3 of its planes. At each site, PET-MAD relaxed 32 starts up to 1.5 Å off the site, and DFT the lowest one or two that stayed within 2.4 Å of it and left the other atoms on theirs. Any structure in which whole planes of the film had slid was set aside, even if lower, since these values are for the unfaulted film. The guest may be lower between the atoms, on top of the face, or where a neighbour has filled the site, none of which is sought here, and nor is any barrier.", "known_errors": ["Our check against measurements, mostly quoted ones, had only lone atoms in pure metals, with no halogen and only two on a lattice site. It added the interstitials' zero-point energies. For the deepest H's energy against the enthalpy of solution in the bulk, in 14 cases (H), rev-vdW-DF2 was off by a mean 0.11 eV (24% of their mean size), and by 21% in the changes between them, which met our mark. The first figure is 42% in RPBE, 52% in BEEF-vdW and 23% in r²SCAN+rVV10. For the face's state against the deepest, beside the enthalpy of segregation, in 15 cases (C, S, Si and H), rev-vdW-DF2 was off by a mean 0.29 eV (23% of their mean size), and by 56% in the changes between them, which missed our mark. The first figure is 25% in RPBE, 25% in BEEF-vdW and 30% in r²SCAN+rVV10. Those on a lattice site were off by 0.70 eV (50%) and 0.75 eV (79%), against measurements that we had marked beforehand as weak.", "In random samples, the differences between a case's states and tops moved by a mean 0.01 eV (1% of their mean size) and at most 0.10 eV, in 174 cases, with two more k-points each way in rev-vdW-DF2. Lone atoms' formation energies then moved by a mean 0.01 eV (1% of their mean size) and at most 0.14 eV, in 171 cases. The Bader charges' grid wasn't tested.", "Our DFT code, a second code with its own datasets, differed on the energies between states and tops by a mean 0.02 eV (1% of their mean size) and at most 0.14 eV, in 122 cases, and in r²SCAN+rVV10 by a mean 0.02 eV (1% of their mean size) and at most 0.15 eV, in 122 cases. It didn't repeat the formation energies.", "On lattice sites, a larger slab moved those differences in rev-vdW-DF2 by a mean 0.11 eV (13% of their mean size) and at most 0.53 eV, in 18 cases, and the formation energies by a mean 0.09 eV (5% of their mean size) and at most 0.59 eV, in 20 cases.", "Between the atoms, a larger slab moved those differences in rev-vdW-DF2 by a mean 0.08 eV (4% of their mean size) and at most 0.37 eV, in 9 cases, and the formation energies by a mean 0.05 eV (4% of their mean size) and at most 0.20 eV, in 9 cases.", "With three times the starts, on the same potential, 1 of 119 states and 1 of 15 tops were new or over 0.05 eV lower."], "sites": [{"site_under_the_outermost_atoms_Å": 0.4, "the_guest_lies": "in the site", "formation_energy_eV": {"rev-vdW-DF2": 2.99, "RPBE": 2.9, "BEEF-vdW": 2.97, "r²SCAN+rVV10": 3.26, "range": "0.36 eV, 12% of their mean size", "signs": "agree"}, "energy_over_that_at_5.4_Å_eV": {"rev-vdW-DF2": -0.23, "RPBE": -0.19, "BEEF-vdW": -0.19, "r²SCAN+rVV10": -0.21, "range": "0.04 eV, 20% of their mean size", "signs": "agree"}, "in_rev-vdW-DF2": {"move_off_the_site_Å": 0.17, "height_over_the_clean_face's_outermost_atoms_Å": -0.23, "nearest_neighbours_Å": {"Si": [2.54, 2.54], "Sc": [2.65, 2.65, 2.65, 2.65, 3.09, 3.09]}, "bader_charge_e": -1.27, "largest_move_of_a_film_atom_Å": 0.09, "it_and_its_neighbours_Å": "Mo 0.00 0.00 -0.23; Si 0.00 -1.81 -2.01; Si 0.00 1.81 -2.01; Sc -1.94 1.79 0.06; Sc 1.94 1.79 0.06; Sc -1.94 -1.79 0.06; Sc 1.94 -1.79 0.06; Sc -1.95 0.00 -2.62; Sc 1.95 0.00 -2.62"}}, {"site_under_the_outermost_atoms_Å": 2.1, "the_guest_lies": "beside or over the vacancy, rather than in it", "formation_energy_eV": {"rev-vdW-DF2": 2.71, "RPBE": 2.53, "BEEF-vdW": 2.63, "r²SCAN+rVV10": 2.85, "range": "0.32 eV, 12% of their mean size", "signs": "agree"}, "energy_over_that_at_5.4_Å_eV": {"rev-vdW-DF2": -0.51, "RPBE": -0.56, "BEEF-vdW": -0.54, "r²SCAN+rVV10": -0.62, "range": "0.11 eV, 20% of their mean size", "signs": "agree"}, "in_rev-vdW-DF2": {"move_off_the_site_Å": 1.07, "height_over_the_clean_face's_outermost_atoms_Å": -1.37, "nearest_neighbours_Å": {"Si": [2.52, 2.73, 2.74], "Sc": [2.62, 2.62, 2.67, 2.68]}, "bader_charge_e": -1.05, "largest_move_of_a_film_atom_Å": 1.31, "it_and_its_neighbours_Å": "Mo 0.00 0.00 -1.37; Si 0.00 -1.05 0.92; Sc 2.00 0.80 0.13; Sc -2.00 0.80 0.13; Sc -2.09 -1.00 -2.71; Sc 2.09 -1.00 -2.71; Si 0.00 2.58 -0.49; Si 0.00 -2.66 -2.03"}}, {"site_under_the_outermost_atoms_Å": 5.4, "the_guest_lies": "in the site", "formation_energy_eV": {"rev-vdW-DF2": 3.22, "RPBE": 3.09, "BEEF-vdW": 3.17, "r²SCAN+rVV10": 3.47, "range": "0.38 eV, 12% of their mean size", "signs": "agree"}, "in_rev-vdW-DF2": {"move_off_the_site_Å": 0.14, "height_over_the_clean_face's_outermost_atoms_Å": -5.25, "nearest_neighbours_Å": {"Si": [2.53, 2.53], "Sc": [2.72, 2.72, 2.72, 2.72, 2.73, 3.0, 3.0]}, "bader_charge_e": -1.33, "largest_move_of_a_film_atom_Å": 0.1, "it_and_its_neighbours_Å": "Mo 0.00 0.00 -5.25; Si 0.00 1.85 -6.98; Si 0.00 -1.85 -6.98; Sc -1.96 -1.83 -4.81; Sc -1.96 1.83 -4.81; Sc 1.96 -1.83 -4.81; Sc 1.96 1.83 -4.81; Sc 0.00 0.00 -2.52; Sc -1.94 0.00 -7.53; Sc 1.95 0.00 -7.53"}}], "doubts": ["Some of these results are doubtful; see the notes after them."], "notes_on_the_results": {"doubts": ["The state at 0.4 Å may be a magnet, as its test with spin gave no usable energy.", "The state at 2.1 Å has one of the film's atoms 1.3 Å off its site, so its energy includes that rearrangement."]}, "run_times": ["rev-vdW-DF2 single points on a crystal at several volumes in VASP, 3 runs (1 to 4 atoms): 353 to 665 s each on 16 vCPUs (AMD EPYC).", "RPBE single points on a crystal at several volumes in VASP, 3 runs (1 to 4 atoms): 23 to 237 s each on 16 vCPUs (AMD EPYC).", "BEEF-vdW single points on a crystal at several volumes in VASP, 3 runs (1 to 4 atoms): 395 to 801 s each on 16 vCPUs (AMD EPYC, Intel Xeon).", "r²SCAN+rVV10 single points on a crystal at several volumes in VASP, 3 runs (1 to 4 atoms): 94 to 716 s each on 16 vCPUs (AMD EPYC, Intel Xeon).", "a search with the learned potential PET-MAD, 4 runs (48 atoms): 31 to 59 s each on 16 vCPUs (AMD EPYC, Intel Xeon).", "rev-vdW-DF2 relaxation of a slab in VASP, with the learned potential PET-MAD choosing the steps, 5 runs (48 atoms): 479 to 807 s each on 16 vCPUs (AMD EPYC, Intel Xeon).", "rev-vdW-DF2 single point on a slab in VASP, with Bader's charges by critic2, 4 runs (48 atoms): 404 to 635 s each on 16 vCPUs (AMD EPYC, Intel Xeon).", "RPBE, BEEF-vdW and r²SCAN+rVV10 single points on a slab in VASP, 4 runs (48 atoms): 854 to 1,506 s each on 16 vCPUs (AMD EPYC, Intel Xeon).", "rev-vdW-DF2 test for spin in VASP, 4 runs (48 atoms): 1,075 to 1,879 s each on 16 vCPUs (AMD EPYC, Intel Xeon)."]}